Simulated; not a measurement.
{"series": "Ions by the loss of Me from MMeCl, in the gas", "what_changes": "the central atom, M", "about": "These values are gathered from the members' own records, and the series may have further members that aren't given here. A pair of members is compared in the methods that have both. The methods disagree on it if two put it in opposite orders, each by more than any stated margin, and it's otherwise too close to tell if one is within that margin. Signs are counted likewise. A percentage is null where the mean size is within the margin. Agreement between methods doesn't show that they're right.", "quantities": [{"quantity": "the threshold at 0 K of dissociative attachment, with the electron on what is lost, in eV", "methods_and_checks": ["A threshold is the least energy that an electron has to bring for the parts at rest, with no barrier or resonance calculated, and a negative one means that the step gives out energy. Single points in PySCF, in a triple-zeta basis with diffuse functions (quadruple zeta for CCSD(T)), on ωB97X-D3(BJ) structures, with a shared spin–orbit shift and, unless the value is vertical, zero-point energy. A member may never have been made. Each ion has the lowest form that any start reached. Other isomers weren't searched for, and may lie lower. Thresholds of attachment aren't checked against measurements."], "members": [{"member": "e⁻ + MgMeCl → MgCl + CH3⁻", "ωB97M-V": 2.77, "PBE0-D3(BJ)": 2.66, "r²SCAN-D4": 2.59, "B2GP-PLYP-D3(BJ)": 2.68, "CCSD(T)": 2.69}, {"member": "e⁻ + TiMeCl → TiCl + CH3⁻", "ωB97M-V": 2.7, "PBE0-D3(BJ)": 2.72, "r²SCAN-D4": 2.69, "B2GP-PLYP-D3(BJ)": 2.75, "CCSD(T)": 2.79}, {"member": "e⁻ + ZrMeCl → ZrCl + CH3⁻", "note": "The singlet of ZrMeCl lies too close to its triplet to be sure of its spin. The doublet of ZrCl lies too close to its quartet to be sure of its spin.", "ωB97M-V": 3.07, "PBE0-D3(BJ)": 3.11, "r²SCAN-D4": 3.02, "B2GP-PLYP-D3(BJ)": 3.18, "CCSD(T)": 3.12}, {"member": "e⁻ + HfMeCl → HfCl + CH3⁻", "note": "In the reference determinant of CCSD(T), HfMeCl is a mixture of spins (⟨S²⟩ is 0.49, against 0.00 for a pure singlet), which makes CCSD(T) less sure. In the reference determinant of B2GP-PLYP-D3(BJ), HfCl is a mixture of spins (⟨S²⟩ is 0.90, against 0.75 for a pure doublet), which makes B2GP-PLYP-D3(BJ) less sure.", "ωB97M-V": 3.02, "PBE0-D3(BJ)": 3.19, "r²SCAN-D4": 3.22, "B2GP-PLYP-D3(BJ)": 3.11, "CCSD(T)": 2.94}, {"member": "e⁻ + TaMeCl → TaCl + CH3⁻", "note": "The methods disagree on the spin of TaMeCl: the doublet is lower in ωB97M-V, by up to 0.07 eV. The relaxed TaMeCl is taken as the quartet in every method. The methods disagree on the spin of TaCl: the quintet is lower in PBE0-D3(BJ) and r²SCAN-D4, by up to 0.22 eV. The relaxed TaCl is taken as the triplet in every method. Its own record has more doubts.", "ωB97M-V": 2.82, "PBE0-D3(BJ)": 3.27, "r²SCAN-D4": 3.32, "B2GP-PLYP-D3(BJ)": 3.06, "CCSD(T)": 2.82}, {"member": "e⁻ + MoMeCl → MoCl + CH3⁻", "ωB97M-V": 2.27, "PBE0-D3(BJ)": 2.37, "r²SCAN-D4": 2.35, "B2GP-PLYP-D3(BJ)": 2.37, "CCSD(T)": 2.26}, {"member": "e⁻ + RuMeCl → RuCl + CH3⁻", "note": "The triplet of RuMeCl lies too close to its quintet to be sure of its spin.", "ωB97M-V": 2.0, "PBE0-D3(BJ)": 2.3, "r²SCAN-D4": 2.42, "B2GP-PLYP-D3(BJ)": 2.21, "CCSD(T)": 2.29}, {"member": "e⁻ + RhMeCl → RhCl + CH3⁻", "ωB97M-V": 2.0, "PBE0-D3(BJ)": 2.2, "r²SCAN-D4": 2.34, "B2GP-PLYP-D3(BJ)": 2.19, "CCSD(T)": 2.16}, {"member": "e⁻ + IrMeCl → IrCl + CH3⁻", "note": "The quartet of IrMeCl lies too close to its doublet to be sure of its spin.", "ωB97M-V": 2.55, "PBE0-D3(BJ)": 2.76, "r²SCAN-D4": 2.76, "B2GP-PLYP-D3(BJ)": 2.73, "CCSD(T)": 2.63}, {"member": "e⁻ + ZnMeCl → ZnCl + CH3⁻", "ωB97M-V": 3.18, "PBE0-D3(BJ)": 3.17, "r²SCAN-D4": 3.14, "B2GP-PLYP-D3(BJ)": 3.17, "CCSD(T)": 3.25}, {"member": "e⁻ + BMeCl → BCl + CH3⁻", "ωB97M-V": 2.65, "PBE0-D3(BJ)": 3.11, "r²SCAN-D4": 3.12, "B2GP-PLYP-D3(BJ)": 2.87, "CCSD(T)": 2.55}, {"member": "e⁻ + AlMeCl → AlCl + CH3⁻", "ωB97M-V": 1.27, "PBE0-D3(BJ)": 1.64, "r²SCAN-D4": 1.73, "B2GP-PLYP-D3(BJ)": 1.48, "CCSD(T)": 1.36}, {"member": "e⁻ + GaMeCl → GaCl + CH3⁻", "ωB97M-V": 0.75, "PBE0-D3(BJ)": 0.97, "r²SCAN-D4": 1.0, "B2GP-PLYP-D3(BJ)": 0.87, "CCSD(T)": 0.75}, {"member": "e⁻ + InMeCl → InCl + CH3⁻", "ωB97M-V": 0.55, "PBE0-D3(BJ)": 0.69, "r²SCAN-D4": 0.7, "B2GP-PLYP-D3(BJ)": 0.53, "CCSD(T)": 0.47}, {"member": "e⁻ + SiMeCl → SiCl + CH3⁻", "ωB97M-V": 3.15, "PBE0-D3(BJ)": 3.11, "r²SCAN-D4": 3.02, "B2GP-PLYP-D3(BJ)": 3.09, "CCSD(T)": 3.05}, {"member": "e⁻ + GeMeCl → GeCl + CH3⁻", "ωB97M-V": 2.66, "PBE0-D3(BJ)": 2.73, "r²SCAN-D4": 2.65, "B2GP-PLYP-D3(BJ)": 2.72, "CCSD(T)": 2.66}, {"member": "e⁻ + SnMeCl → SnCl + CH3⁻", "ωB97M-V": 2.32, "PBE0-D3(BJ)": 2.39, "r²SCAN-D4": 2.31, "B2GP-PLYP-D3(BJ)": 2.37, "CCSD(T)": 2.32}, {"member": "e⁻ + SeMeCl → SeCl + CH3⁻", "ωB97M-V": 2.53, "PBE0-D3(BJ)": 2.65, "r²SCAN-D4": 2.54, "B2GP-PLYP-D3(BJ)": 2.58, "CCSD(T)": 2.54}, {"member": "e⁻ + TeMeCl → TeCl + CH3⁻", "ωB97M-V": 2.16, "PBE0-D3(BJ)": 2.29, "r²SCAN-D4": 2.17, "B2GP-PLYP-D3(BJ)": 2.22, "CCSD(T)": 2.16}], "agreement": {"margin": 0.05, "all methods": {"on_each_member's_sign": {"agree": 19, "disagree": 0}, "on_each_pair's_order": {"agree": 135, "disagree": 23, "too_close_to_tell": 13}}, "PBE0-D3(BJ) against ωB97M-V": {"on_each_member's_sign": {"agree": 19, "disagree": 0}, "on_each_pair's_order": {"agree": 145, "disagree": 9, "too_close_to_tell": 17}, "mean_difference": 0.153, "mean_absolute_difference_as_percent_of_the_mean_size": 7.3, "mean_absolute_difference_in_changes_between_members_as_percent_of_their_mean_size": 21.9}, "r²SCAN-D4 against ωB97M-V": {"on_each_member's_sign": {"agree": 19, "disagree": 0}, "on_each_pair's_order": {"agree": 139, "disagree": 18, "too_close_to_tell": 14}, "mean_difference": 0.141, "mean_absolute_difference_as_percent_of_the_mean_size": 7.9, "mean_absolute_difference_in_changes_between_members_as_percent_of_their_mean_size": 30.2}, "B2GP-PLYP-D3(BJ) against ωB97M-V": {"on_each_member's_sign": {"agree": 19, "disagree": 0}, "on_each_pair's_order": {"agree": 149, "disagree": 3, "too_close_to_tell": 19}, "mean_difference": 0.0926, "mean_absolute_difference_as_percent_of_the_mean_size": 4.8, "mean_absolute_difference_in_changes_between_members_as_percent_of_their_mean_size": 13.8}, "CCSD(T) against ωB97M-V": {"on_each_member's_sign": {"agree": 19, "disagree": 0}, "on_each_pair's_order": {"agree": 151, "disagree": 4, "too_close_to_tell": 16}, "mean_difference": 0.0205, "mean_absolute_difference_as_percent_of_the_mean_size": 2.9, "mean_absolute_difference_in_changes_between_members_as_percent_of_their_mean_size": 12.9}}}, {"quantity": "the threshold at 0 K of dissociative ionisation, in eV", "methods_and_checks": ["A threshold is the least energy that an electron has to bring for the parts at rest, with no barrier or resonance calculated, and a negative one means that the step gives out energy. Single points in PySCF, in a triple-zeta basis with diffuse functions (quadruple zeta for CCSD(T)), on ωB97X-D3(BJ) structures, with a shared spin–orbit shift and, unless the value is vertical, zero-point energy. A member may never have been made. Each ion has the lowest form that any start reached. Other isomers weren't searched for, and may lie lower. The check that follows covers only the members that are marked as within it. On 16 measured thresholds of dissociative ionisation (of halomethanes, three hydrides and three carbonyls), ωB97M-V is off by a mean of 0.25 eV (2.1%), which passes the limit of 3% that was set beforehand, as do its trends."], "members": [{"member": "e⁻ + MgMeCl → MgCl⁺ + CH3 + 2 e⁻", "ωB97M-V": 10.45, "PBE0-D3(BJ)": 10.41, "r²SCAN-D4": 10.24, "B2GP-PLYP-D3(BJ)": 10.39, "CCSD(T)": 10.44}, {"member": "e⁻ + TiMeCl → TiCl⁺ + CH3 + 2 e⁻", "ωB97M-V": 9.67, "PBE0-D3(BJ)": 9.71, "r²SCAN-D4": 9.74, "B2GP-PLYP-D3(BJ)": 9.66, "CCSD(T)": 9.84}, {"member": "e⁻ + ZrMeCl → ZrCl⁺ + CH3 + 2 e⁻", "note": "The singlet of ZrMeCl lies too close to its triplet to be sure of its spin.", "ωB97M-V": 9.64, "PBE0-D3(BJ)": 9.66, "r²SCAN-D4": 9.56, "B2GP-PLYP-D3(BJ)": 9.59, "CCSD(T)": 9.65}, {"member": "e⁻ + HfMeCl → HfCl⁺ + CH3 + 2 e⁻", "note": "In the reference determinant of CCSD(T), HfMeCl is a mixture of spins (⟨S²⟩ is 0.49, against 0.00 for a pure singlet), which makes CCSD(T) less sure. In ωB97M-V, HfCl⁺ is a mixture of spins (⟨S²⟩ is 0.39, against 0.00 for a pure singlet), and no energy is corrected for that.", "ωB97M-V": 10.06, "PBE0-D3(BJ)": 10.03, "r²SCAN-D4": 9.92, "B2GP-PLYP-D3(BJ)": 10.03, "CCSD(T)": 10.06}, {"member": "e⁻ + TaMeCl → TaCl⁺ + CH3 + 2 e⁻", "note": "The methods disagree on the spin of TaMeCl: the doublet is lower in ωB97M-V, by up to 0.07 eV. The relaxed TaMeCl is taken as the quartet in every method.", "ωB97M-V": 10.49, "PBE0-D3(BJ)": 10.47, "r²SCAN-D4": 10.36, "B2GP-PLYP-D3(BJ)": 10.43, "CCSD(T)": 10.43}, {"member": "e⁻ + MoMeCl → MoCl⁺ + CH3 + 2 e⁻", "ωB97M-V": 10.32, "PBE0-D3(BJ)": 10.43, "r²SCAN-D4": 10.53, "B2GP-PLYP-D3(BJ)": 10.36, "CCSD(T)": 10.45}, {"member": "e⁻ + RuMeCl → RuCl⁺ + CH3 + 2 e⁻", "note": "The triplet of RuMeCl lies too close to its quintet to be sure of its spin.", "ωB97M-V": 10.36, "PBE0-D3(BJ)": 10.38, "r²SCAN-D4": 10.34, "B2GP-PLYP-D3(BJ)": 10.34, "CCSD(T)": 10.46}, {"member": "e⁻ + RhMeCl → RhCl⁺ + CH3 + 2 e⁻", "ωB97M-V": 11.08, "PBE0-D3(BJ)": 11.03, "r²SCAN-D4": 10.99, "B2GP-PLYP-D3(BJ)": 11.19, "CCSD(T)": 11.16}, {"member": "e⁻ + IrMeCl → IrCl⁺ + CH3 + 2 e⁻", "note": "The quartet of IrMeCl lies too close to its doublet to be sure of its spin.", "ωB97M-V": 11.62, "PBE0-D3(BJ)": 11.65, "r²SCAN-D4": 11.68, "B2GP-PLYP-D3(BJ)": 11.77, "CCSD(T)": 11.71}, {"member": "e⁻ + ZnMeCl → ZnCl⁺ + CH3 + 2 e⁻", "ωB97M-V": 12.1, "PBE0-D3(BJ)": 12.07, "r²SCAN-D4": 12.14, "B2GP-PLYP-D3(BJ)": 12.05, "CCSD(T)": 12.17}, {"member": "e⁻ + BMeCl → BCl⁺ + CH3 + 2 e⁻", "ωB97M-V": 12.64, "PBE0-D3(BJ)": 12.75, "r²SCAN-D4": 12.54, "B2GP-PLYP-D3(BJ)": 12.56, "CCSD(T)": 12.6}, {"member": "e⁻ + AlMeCl → AlCl⁺ + CH3 + 2 e⁻", "ωB97M-V": 10.61, "PBE0-D3(BJ)": 10.7, "r²SCAN-D4": 10.57, "B2GP-PLYP-D3(BJ)": 10.57, "CCSD(T)": 10.66}, {"member": "e⁻ + GaMeCl → GaCl⁺ + CH3 + 2 e⁻", "ωB97M-V": 10.73, "PBE0-D3(BJ)": 10.71, "r²SCAN-D4": 10.7, "B2GP-PLYP-D3(BJ)": 10.66, "CCSD(T)": 10.74}, {"member": "e⁻ + SiMeCl → SiCl⁺ + CH3 + 2 e⁻", "ωB97M-V": 10.32, "PBE0-D3(BJ)": 10.49, "r²SCAN-D4": 10.37, "B2GP-PLYP-D3(BJ)": 10.32, "CCSD(T)": 10.41}, {"member": "e⁻ + GeMeCl → GeCl⁺ + CH3 + 2 e⁻", "ωB97M-V": 10.02, "PBE0-D3(BJ)": 10.08, "r²SCAN-D4": 10.0, "B2GP-PLYP-D3(BJ)": 10.01, "CCSD(T)": 10.09}, {"member": "e⁻ + SnMeCl → SnCl⁺ + CH3 + 2 e⁻", "ωB97M-V": 9.53, "PBE0-D3(BJ)": 9.51, "r²SCAN-D4": 9.42, "B2GP-PLYP-D3(BJ)": 9.45, "CCSD(T)": 9.53}, {"member": "e⁻ + SeMeCl → SeCl⁺ + CH3 + 2 e⁻", "ωB97M-V": 11.92, "PBE0-D3(BJ)": 11.86, "r²SCAN-D4": 11.65, "B2GP-PLYP-D3(BJ)": 11.8, "CCSD(T)": 11.93}, {"member": "e⁻ + TeMeCl → TeCl⁺ + CH3 + 2 e⁻", "ωB97M-V": 11.1, "PBE0-D3(BJ)": 11.05, "r²SCAN-D4": 10.82, "B2GP-PLYP-D3(BJ)": 10.98, "CCSD(T)": 11.06}], "agreement": {"margin": 0.05, "all methods": {"on_each_member's_sign": {"agree": 18, "disagree": 0}, "on_each_pair's_order": {"agree": 137, "disagree": 5, "too_close_to_tell": 11}}, "PBE0-D3(BJ) against ωB97M-V": {"on_each_member's_sign": {"agree": 18, "disagree": 0}, "on_each_pair's_order": {"agree": 140, "disagree": 1, "too_close_to_tell": 12}, "mean_difference": 0.0183, "mean_absolute_difference_as_percent_of_the_mean_size": 0.5, "mean_absolute_difference_in_changes_between_members_as_percent_of_their_mean_size": 7.5}, "r²SCAN-D4 against ωB97M-V": {"on_each_member's_sign": {"agree": 18, "disagree": 0}, "on_each_pair's_order": {"agree": 138, "disagree": 4, "too_close_to_tell": 11}, "mean_difference": -0.0606, "mean_absolute_difference_as_percent_of_the_mean_size": 1.0, "mean_absolute_difference_in_changes_between_members_as_percent_of_their_mean_size": 14.1}, "B2GP-PLYP-D3(BJ) against ωB97M-V": {"on_each_member's_sign": {"agree": 18, "disagree": 0}, "on_each_pair's_order": {"agree": 143, "disagree": 0, "too_close_to_tell": 10}, "mean_difference": -0.0278, "mean_absolute_difference_as_percent_of_the_mean_size": 0.6, "mean_absolute_difference_in_changes_between_members_as_percent_of_their_mean_size": 7.6}, "CCSD(T) against ωB97M-V": {"on_each_member's_sign": {"agree": 18, "disagree": 0}, "on_each_pair's_order": {"agree": 140, "disagree": 0, "too_close_to_tell": 13}, "mean_difference": 0.0406, "mean_absolute_difference_as_percent_of_the_mean_size": 0.5, "mean_absolute_difference_in_changes_between_members_as_percent_of_their_mean_size": 7.3}}}, {"quantity": "the threshold at 0 K of dissociative attachment, with the electron on what remains, in eV", "methods_and_checks": ["A threshold is the least energy that an electron has to bring for the parts at rest, with no barrier or resonance calculated, and a negative one means that the step gives out energy. Single points in PySCF, in a triple-zeta basis with diffuse functions (quadruple zeta for CCSD(T)), on ωB97X-D3(BJ) structures, with a shared spin–orbit shift and, unless the value is vertical, zero-point energy. A member may never have been made. Each ion has the lowest form that any start reached. Other isomers weren't searched for, and may lie lower. Thresholds of attachment aren't checked against measurements."], "members": [{"member": "e⁻ + MgMeCl → MgCl⁻ + CH3", "ωB97M-V": 1.21, "PBE0-D3(BJ)": 1.07, "r²SCAN-D4": 1.07, "B2GP-PLYP-D3(BJ)": 1.16, "CCSD(T)": 1.16}, {"member": "e⁻ + TiMeCl → TiCl⁻ + CH3", "ωB97M-V": 1.59, "PBE0-D3(BJ)": 1.67, "r²SCAN-D4": 1.68, "B2GP-PLYP-D3(BJ)": 1.57, "CCSD(T)": 1.55}, {"member": "e⁻ + ZrMeCl → ZrCl⁻ + CH3", "note": "The singlet of ZrMeCl lies too close to its triplet to be sure of its spin. In the reference determinant of B2GP-PLYP-D3(BJ), ZrCl⁻ is a mixture of spins (⟨S²⟩ is 2.22, against 2.00 for a pure triplet), which makes B2GP-PLYP-D3(BJ) less sure.", "ωB97M-V": 1.99, "PBE0-D3(BJ)": 2.09, "r²SCAN-D4": 1.99, "B2GP-PLYP-D3(BJ)": 2.06, "CCSD(T)": 1.88}, {"member": "e⁻ + HfMeCl → HfCl⁻ + CH3", "note": "In the reference determinant of CCSD(T), HfMeCl is a mixture of spins (⟨S²⟩ is 0.49, against 0.00 for a pure singlet), which makes CCSD(T) less sure.", "ωB97M-V": 2.75, "PBE0-D3(BJ)": 2.61, "r²SCAN-D4": 2.5, "B2GP-PLYP-D3(BJ)": 2.7, "CCSD(T)": 2.61}, {"member": "e⁻ + TaMeCl → TaCl⁻ + CH3", "note": "The methods disagree on the spin of TaMeCl: the doublet is lower in ωB97M-V, by up to 0.07 eV. The relaxed TaMeCl is taken as the quartet in every method. The spin–orbit shift, which is only rough for a transition metal's ions, is 0.33 eV for this value.", "ωB97M-V": 1.75, "PBE0-D3(BJ)": 1.98, "r²SCAN-D4": 1.93, "B2GP-PLYP-D3(BJ)": 1.85, "CCSD(T)": 1.73}, {"member": "e⁻ + MoMeCl → MoCl⁻ + CH3", "note": "The quintet of MoCl⁻ lies too close to its septet to be sure of its spin.", "ωB97M-V": 1.2, "PBE0-D3(BJ)": 1.16, "r²SCAN-D4": 1.05, "B2GP-PLYP-D3(BJ)": 1.25, "CCSD(T)": 1.08}, {"member": "e⁻ + RuMeCl → RuCl⁻ + CH3", "note": "The triplet of RuMeCl lies too close to its quintet to be sure of its spin.", "ωB97M-V": 0.82, "PBE0-D3(BJ)": 0.9, "r²SCAN-D4": 0.78, "B2GP-PLYP-D3(BJ)": 0.77, "CCSD(T)": 0.77}, {"member": "e⁻ + RhMeCl → RhCl⁻ + CH3", "note": "In ωB97M-V, RhCl⁻ is a mixture of spins (⟨S²⟩ is 1.00, against 0.75 for a pure doublet), and no energy is corrected for that.", "ωB97M-V": 0.54, "PBE0-D3(BJ)": 0.63, "r²SCAN-D4": 0.57, "B2GP-PLYP-D3(BJ)": 0.73, "CCSD(T)": 0.63}, {"member": "e⁻ + IrMeCl → IrCl⁻ + CH3", "note": "The quartet of IrMeCl lies too close to its doublet to be sure of its spin. The doublet of IrCl⁻ lies too close to its quartet to be sure of its spin.", "ωB97M-V": 0.84, "PBE0-D3(BJ)": 0.84, "r²SCAN-D4": 0.68, "B2GP-PLYP-D3(BJ)": 0.81, "CCSD(T)": 0.69}, {"member": "e⁻ + ZnMeCl → ZnCl⁻ + CH3", "ωB97M-V": 1.07, "PBE0-D3(BJ)": 1.04, "r²SCAN-D4": 0.96, "B2GP-PLYP-D3(BJ)": 1.02, "CCSD(T)": 1.15}, {"member": "e⁻ + BMeCl → BCl⁻ + CH3", "ωB97M-V": 2.83, "PBE0-D3(BJ)": 2.92, "r²SCAN-D4": 2.79, "B2GP-PLYP-D3(BJ)": 2.89, "CCSD(T)": 2.73}, {"member": "e⁻ + AlMeCl → AlCl⁻ + CH3", "ωB97M-V": 1.32, "PBE0-D3(BJ)": 1.29, "r²SCAN-D4": 1.28, "B2GP-PLYP-D3(BJ)": 1.34, "CCSD(T)": 1.27}, {"member": "e⁻ + GaMeCl → GaCl⁻ + CH3", "ωB97M-V": 0.65, "PBE0-D3(BJ)": 0.63, "r²SCAN-D4": 0.54, "B2GP-PLYP-D3(BJ)": 0.65, "CCSD(T)": 0.62}, {"member": "e⁻ + SiMeCl → SiCl⁻ + CH3", "ωB97M-V": 2.09, "PBE0-D3(BJ)": 1.74, "r²SCAN-D4": 1.52, "B2GP-PLYP-D3(BJ)": 1.88, "CCSD(T)": 1.88}, {"member": "e⁻ + GeMeCl → GeCl⁻ + CH3", "ωB97M-V": 1.49, "PBE0-D3(BJ)": 1.33, "r²SCAN-D4": 1.12, "B2GP-PLYP-D3(BJ)": 1.43, "CCSD(T)": 1.42}, {"member": "e⁻ + SnMeCl → SnCl⁻ + CH3", "ωB97M-V": 1.07, "PBE0-D3(BJ)": 0.94, "r²SCAN-D4": 0.73, "B2GP-PLYP-D3(BJ)": 1.03, "CCSD(T)": 1.01}, {"member": "e⁻ + SeMeCl → SeCl⁻ + CH3", "ωB97M-V": 0.19, "PBE0-D3(BJ)": 0.24, "r²SCAN-D4": 0.08, "B2GP-PLYP-D3(BJ)": 0.16, "CCSD(T)": 0.16}, {"member": "e⁻ + TeMeCl → TeCl⁻ + CH3", "ωB97M-V": -0.09, "PBE0-D3(BJ)": -0.04, "r²SCAN-D4": -0.2, "B2GP-PLYP-D3(BJ)": -0.1, "CCSD(T)": -0.11}], "agreement": {"margin": 0.05, "all methods": {"on_each_member's_sign": {"agree": 17, "disagree": 0, "too_close_to_tell": 1}, "on_each_pair's_order": {"agree": 139, "disagree": 7, "too_close_to_tell": 7}}, "PBE0-D3(BJ) against ωB97M-V": {"on_each_member's_sign": {"agree": 17, "disagree": 0, "too_close_to_tell": 1}, "on_each_pair's_order": {"agree": 144, "disagree": 2, "too_close_to_tell": 7}, "mean_difference": -0.015, "mean_absolute_difference_as_percent_of_the_mean_size": 7.7, "mean_absolute_difference_in_changes_between_members_as_percent_of_their_mean_size": 16.3}, "r²SCAN-D4 against ωB97M-V": {"on_each_member's_sign": {"agree": 18, "disagree": 0}, "on_each_pair's_order": {"agree": 142, "disagree": 4, "too_close_to_tell": 7}, "mean_difference": -0.124, "mean_absolute_difference_as_percent_of_the_mean_size": 12.1, "mean_absolute_difference_in_changes_between_members_as_percent_of_their_mean_size": 21.2}, "B2GP-PLYP-D3(BJ) against ωB97M-V": {"on_each_member's_sign": {"agree": 18, "disagree": 0}, "on_each_pair's_order": {"agree": 146, "disagree": 2, "too_close_to_tell": 5}, "mean_difference": -0.00611, "mean_absolute_difference_as_percent_of_the_mean_size": 4.6, "mean_absolute_difference_in_changes_between_members_as_percent_of_their_mean_size": 9.8}, "CCSD(T) against ωB97M-V": {"on_each_member's_sign": {"agree": 18, "disagree": 0}, "on_each_pair's_order": {"agree": 146, "disagree": 1, "too_close_to_tell": 6}, "mean_difference": -0.06, "mean_absolute_difference_as_percent_of_the_mean_size": 6.0, "mean_absolute_difference_in_changes_between_members_as_percent_of_their_mean_size": 9.0}}}]}